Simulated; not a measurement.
{"formula": "Y2IrGa", "space_group": "P2_1/m", "property": "Mössbauer parameters", "of": {"nucleus": "193Ir"}, "method": {"name": "r²SCAN", "program": "dft", "known_error": "These runs use's own PAW data, which differ from the ground state's."}, "notes": ["Spin–orbit coupling is left out, which can move the gradients at and beside Ir. In our tests it moved some heavy elements' by next to nothing, and Bi's in Bi₂Se₃ by over half."], "structure": {"cell": {"a": 5.825, "b": 4.282, "c": 7.729, "beta": 110.79}, "sites": [["Y", "2e", 0.1813, 0.25, 0.4136], ["Y", "2e", 0.7301, 0.25, 0.938], ["Ir", "2e", 0.149, 0.25, 0.7842], ["Ga", "2e", 0.628, 0.25, 0.2895]], "relaxed_in": "r²SCAN", "starting_structure": "a calculated one from the Alexandria database"}, "values": {"sites": {"Ir": {"isomer_shift_mm_per_s": 1.81, "quadrupole_splitting_mm_per_s": 4.37, "Vzz_1e21_V_per_m2": 28.3, "asymmetry": 0.11, "Vzz_axis": "at 84° to its shortest bond (to Ga)"}}}, "ground_state": {"method": "r²SCAN", "program": "dft", "energy_above_hull_meV_per_atom": 35, "magnetic_order": "none"}, "notes_on_the_results": {"notes": ["The parameters are for atoms at rest. Velocities are for the γ ray of 73 keV. The splitting has the sign of eQVzz, for the ground level's tabulated quadrupole moment Q of +751 mb (Stone, IAEA, INDC(NDS)-0833, 2021).", "By Löwdin's projections in the DFT code, Ir's d orbitals hold 8.13 electrons, and dxy + dx²−y² − (dxz + dyz)/2 − dz² is −0.05, with z along the axis of Vzz. These counts move charge from anions to cations, so they compare only between sites with like neighbours, and to about 0.03 electron. A positive imbalance makes Vzz more positive, but uneven p orbitals, which aren't counted, often outweigh it.", "The isomer shift is against Ir metal, from the density at the nucleus by a straight line that is fitted to the measured shifts of 7 sites. So few sites make the known error itself unsure, and five of them are complex ions, which we calculated in salts of our own choice."]}, "run_times": {"this_property": ["r²SCAN single point with electric field gradients (8 atoms, 2,288 k-points): 34 s on 16 vCPUs (Intel Xeon).", "r²SCAN single point with electric field gradients on a coarser k-mesh as a check (8 atoms, 1,056 k-points): 2.3 min on 4 vCPUs (Intel Xeon).", "r²SCAN single point (8 atoms, 490 k-points): 16 s on 16 vCPUs (AMD EPYC).", "Together these used 23 vCPU-minutes."]}}